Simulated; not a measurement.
{"formula": "Pr(NH2SO3)3·2H2O", "space_group": "P-1", "property": "refractive index and optical absorption", "method": {"name": "r²SCAN+rVV10 by independent particles, moved to HSE06's gap, without excitons, local fields, phonons or spin–orbit coupling", "program": "our DFT code"}, "notes": ["Local fields would lower the index and the absorption most for light polarised perpendicular to its layers. In our tests on four layered semiconductors, that index less the one within the layers was 0.2 to 0.6 too high, so a large birefringence may be half the real one, and a small one many times too small or of the wrong sign. The 4f electrons of Pr are held in the core, so every transition from or to them is missing, and the real crystal can absorb light below these onsets.", "The onsets share the error of HSE06's gap. In our tests on 19 crystals other than halides to which it gave over 6 eV, HSE06 missed the measured gap, mostly an edge of absorption, by 0.65 eV on average, and was usually too narrow.", "The remaining notes are on the crystal's structure and ground state.", "Pr is calculated as trivalent, with its 4f electrons held in the core, so their moment and levels are left out. Its PAW file is pslibrary's, regenerated with an added f projector that was set by agreement with VASP.", "Pr's filled 4f level can really lie above the anions' bands, and narrow the gap greatly.", "The gap in r²SCAN+rVV10 is usually too narrow, unless a real 4f level lies inside it."], "structure": {"cell": {"a": 7.795, "b": 8.986, "c": 9.219, "alpha": 118.18, "beta": 94.38, "gamma": 92.04}, "sites": [["Pr", "2i", 0.2227, 0.3758, 0.2147], ["N", "2i", 0.2187, 0.9106, 0.2522], ["N", "2i", 0.2356, 0.3257, 0.6946], ["N", "2i", 0.3212, 0.8671, 0.7348], ["H", "2i", 0.1244, 0.9748, 0.3233], ["H", "2i", 0.1361, 0.2376, 0.624], ["H", "2i", 0.1933, 0.444, 0.7527], ["H", "2i", 0.2841, 0.0164, 0.1345], ["H", "2i", 0.3077, 0.0174, 0.9634], ["H", "2i", 0.3182, 0.8974, 0.3232], ["H", "2i", 0.3337, 0.3208, 0.8769], ["H", "2i", 0.3868, 0.7841, 0.7596], ["H", "2i", 0.394, 0.903, 0.6674], ["H", "2i", 0.4882, 0.6554, 0.0129], ["S", "2i", 0.1368, 0.7237, 0.1052], ["S", "2i", 0.1362, 0.7699, 0.6222], ["S", "2i", 0.3945, 0.3221, 0.585], ["O", "2i", 0.0302, 0.2416, 0.9502], ["O", "2i", 0.0362, 0.747, 0.7393], ["O", "2i", 0.0668, 0.8839, 0.5663], ["O", "2i", 0.1159, 0.6085, 0.1761], ["O", "2i", 0.1692, 0.6051, 0.4868], ["O", "2i", 0.2584, 0.6675, 0.9814], ["O", "2i", 0.3142, 0.0879, 0.084], ["O", "2i", 0.3223, 0.2853, 0.4193], ["O", "2i", 0.3865, 0.3388, 0.9851], ["O", "2i", 0.4809, 0.4936, 0.6794], ["O", "2i", 0.4999, 0.1897, 0.5783]], "relaxed_in": "r²SCAN+rVV10", "starting_structure": "a calculated one from the Open Quantum Materials Database"}, "values": {"refractive_index_at_long_wavelengths": 1.6, "electronic_permittivity": 2.57, "refractive_index_at_589_nm": 1.61, "refractive_index_at_589_nm_by_polarisation": {"at 31° from a": 1.6, "at 50° from b": 1.62, "at 17° from c": 1.63}, "birefringence_at_long_wavelengths": 0.026, "birefringence_at_589_nm": 0.027, "abbe_number": 75, "onset_of_direct_absorption_at_1_per_μm_eV": 7.48, "onset_above_band_gap_eV": 0.06, "onset_of_direct_absorption_at_10_per_μm_eV": 7.73, "direct_absorption_at_589_nm_per_μm": 0, "efficiency_of_an_ideal_solar_cell_0.5_μm_thick_by_direct_absorption_percent": 0.0}, "ground_state": {"method": "r²SCAN+rVV10", "program": "our DFT code", "energy_above_hull_meV_per_atom": 81, "magnetic_order_without_4f_moments": "none"}, "notes_on_the_results": {"notes": ["Every transition is moved up by 1.24 eV, which makes the least direct gap 7.46 eV, as in HSE06. The band gap in HSE06 is 7.43 eV, and without phonons nothing is absorbed between the two.", "The transition across r²SCAN+rVV10's least direct gap, at Γ, is weak: its Kane energy 2|p|²/m is 0.20 eV, as a mean over polarisations. The first transition at that point whose mean Kane energy is 1 eV or more lies 1.33 eV higher.", "Some polarisation reaches 1 per μm at 7.46 eV, and at 7.58 eV all of them do, a spread of 0.12 eV. The first polarisation lies at 26° from c and the last at 47° from a, 72° apart.", "Up to 14 eV, the mean ε₂, smoothed by 0.1 eV, has peaks of 0.46 at 7.8 eV and 3.7 at 11.4 eV."], "on_the_method": {"known_error": "We have no test with 4f electrons held in the core, and in our tests on 54 other crystals with direct gaps over 1.2 eV, it missed the refractive index measured below the gap by 3% on average."}}, "run_times": {"this_property": ["Our DFT code, HSE06 single point with band energies (56 atoms, 12 k-points, bands at 8 k-points): 8.8 min on 16 vCPUs (AMD EPYC).", "Our DFT code, r²SCAN+rVV10 single point with independent-particle optics, 2 runs (56 atoms, 36 k-points): 41 s (1 k-point for the optics, 109 empty bands) and 14 min (155 empty bands, k·p interpolation between the k-points) on 16 vCPUs (AMD EPYC).", "Together these used 6.2 vCPU-hours."]}}